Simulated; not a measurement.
{"film": "amorphous Ga–Zn oxide (Ga:Zn = 1:2)", "defect": "an oxygen vacancy", "method": "Plane-wave PAW DFT in VASP 6.6.1, with the potentials In_d, Ga_d_GW, Zn, O and H, at 450 eV, in a periodic amorphous cell of about 72 metal atoms, made self-consistent at the one k-point (¼, ¼, ¼). Each run begins with a rough one in PBEsol, which in a charged cell gives a BRMIX warning, as it starts from neutral atoms. Every run is a single point at a structure that r²SCAN relaxed in our DFT code, in a cell that a learned potential had quenched. A defect's structure is a minimum from a search about one site. It needn't be the lowest there, nor its charge the stable one. The cell has one defect for about 100 O, and a uniform background cancels any charge. Its O are matched to the perfect film's by the least movement, which also names any vacant site, and a distance from the defect is from the nearest of that site and its H. r²SCAN and LAK are meta-GGAs, and HSE06 is a screened hybrid. A shift is a core electron's binding energy, as XPS sees it, less its element's mean in the perfect cell. An initial-state shift has no hole, and is that of the depth of r²SCAN's 1s level, for the metals too. A shift with the hole comes from the cost in total energy of taking an electron from one atom's O 1s, In 3d, Ga 2p or Zn 2p shell and out of the cell, while the valence electrons relax, without spin, and the atoms and the other core electrons are held. That cost less the 1s level's depth is set against its mean over eight O, or two atoms of that metal, drawn at random from the perfect cell, and the difference is added to the initial-state shift. A defect's cell is aligned with the perfect one on the levels of the half of the atoms that lie furthest from the defect. The atoms described are any hydroxyl's O, the nearest metal to any H on metal and, where electrons are trapped, the nearby metal or pair of metals whose spheres gain most s electrons in r²SCAN. Beside an H, those must also match the metals that hold the electrons in our DFT code. If that leaves no O or no metal, the most changed one is added, which is that within 4 Å whose 1s level the defect moves most, up or down. In, Ga and Zn count as bonded to O within 2.65, 2.35 and 2.5 Å, and to H within 2.45, 2.2 and 2.25, and H to O within 1.3.", "film's_making": "The film is modelled by 7 cubic, periodic and stoichiometric cells of 156 atoms, with no surface and no hydrogen of their own. A learned potential cooled each from a melt, at 30 K/ps from 1,900 to 700 K, at no pressure. Most compositions were cooled more slowly, but those like this one then tend to crystallise. 1 more of this film's cells was dropped for beginning to crystallise. r²SCAN relaxed the cells to zero pressure, though a cube keeps a shear stress of about 1 GPa, and aged them: it put a vacancy (neutral, and +2) or a proton at each O, or a hydride beside each metal atom, relaxed, undid that and relaxed again, and kept any form that was over 0.04 eV lower with no O–O or metal–metal bond. A wider search can still find lower ones. A sputtered or ALD film isn't made so, and its structure may differ.", "known_errors": "An initial-state shift can have the wrong sign beside a defect: in our first 450 or so defects, r²SCAN's hole added 0.4 to 1.0 eV at a hydroxyl, and took 0.3 to 1.0 eV from a metal with trapped electrons, 0.2 ± 0.1 from a hydride's metal and 0.1 ± 0.2 from an O beside a vacancy. Beside a charged defect that was alone, with no free carriers, the shifts would be roughly 0.2 eV higher for each positive charge and lower for each negative one, which can be 100% of them, and that isn't added. The few drawn atoms leave the zero of the shifts with a hole unsure by about 0.04 eV, or 8% of a shift of 0.5 eV. In five defects' cells, a cutoff of 600 eV or four k-points moved r²SCAN's shifts by at most 0.01 eV, or 2% of their mean size. Between gases, such shifts were within about 5% of those of PySCF with all electrons, though each metal had only two or three gases. No larger cell was tried, and no second code has repeated a film.", "lab_check": "Against hydroxyls' measured O 1s shifts in eight crystalline hydroxides and oxyhydroxides, r²SCAN's were 14% (0.16 eV) off on average, mostly too small, which passes our bar of 25%. LAK's and HSE06's were 12% off. In amorphous InGaZnO₄, ZnGa₂O₄ and ZnAl₂O₄, seven separations of O 1s from a metal's line, less the same in that metal's own oxide, were 92% (0.23 eV) off in r²SCAN, which misses that bar, though the sources themselves scatter by 0.1 to 0.3 eV. The shifts of metal–metal bonds in GaSe and InSe had the right sign and were 33% too small, but are too few for a test. No shift at a vacancy or a hydride was checked.", "series": "XPS shifts: oxygen vacancies in amorphous Ga–Zn oxide (Ga:Zn = 1:2)", "cell": {"name": "cell 4, site 104", "atoms_with_no_defect": "Ga24 Zn48 O84", "side_Å": 12.56, "film's_density_g/cm³": 5.14}, "charge": "0", "metals_about_the_vacant_site_in_the_perfect_film": "Zn4", "atoms_within_4_Å_of_the_defect_or_described_below,_by_their_numbers_in_this_cell,_xyz_in_Å": "the vacant site: 0.00 0.00 0.00; Zn 40: -1.38 0.10 0.42; Zn 41: 1.02 -0.34 -0.97; Zn 62: 0.85 -0.05 1.51; O 89: 0.82 1.12 -2.33; O 93: -2.07 1.86 0.31; O 118: -0.06 1.32 2.55; O 124: -2.44 -1.42 1.16; O 122: 2.93 0.41 -0.83; O 78: 1.37 -2.12 -1.83; Zn 49: 1.30 2.62 -1.15; Zn 37: -0.97 2.79 1.63; O 101: 1.52 -1.56 2.59; O 87: 2.55 0.87 2.24; O 108: 0.42 -3.47 0.60; O 145: -1.73 -2.99 -1.14; Zn 34: -1.55 -3.20 0.90; O 99: 0.34 3.65 0.16; Ga 18: 3.37 1.39 0.72; Ga 12: -0.01 -3.37 -1.64; Ga 0: 1.93 -3.07 1.62", "atoms": [{"line": "O 1s of atom 93", "is": "the most changed O within 4 Å", "neighbours_(and_how_many_O_each_metal_has)": "Zn at 1.89 Å (2 O), Zn at 1.92 Å (4 O), Zn at 1.95 Å (4 O)", "from_the_defect_Å": 2.8, "in_the_perfect_film": "Zn at 1.89 Å (3 O), Zn at 1.98 Å (4 O), Zn at 2.08 Å (4 O), Zn at 2.12 Å (4 O)", "moved_from_there_Å": 0.18, "initial-state_shift_in_r²SCAN_eV": -0.65, "of_which_the_change_from_the_perfect_film_eV": -0.91, "shift_with_the_hole_eV": {"r²SCAN": -0.91, "LAK": -0.92, "HSE06": -0.95}}, {"line": "Zn 2p of atom 62", "is": "a metal with a share of the trapped electrons", "neighbours": "O at 1.95, 1.97 and 2.07 Å; nearest metal Zn at 2.48 Å", "from_the_defect_Å": 1.73, "in_the_perfect_film": "O at 1.90, 1.92, 1.93 and 2.02 Å; nearest metal Zn at 2.87 Å", "moved_from_there_Å": 0.19, "s_electrons_gained_in_r²SCAN": 0.06, "initial-state_shift_in_r²SCAN_eV": 0.7, "of_which_the_change_from_the_perfect_film_eV": 0.8, "shift_with_the_hole_eV": {"r²SCAN": -0.02, "LAK": -0.09, "HSE06": -0.08}}], "other_atoms_within_4_Å": {"columns": "the atom (and its neighbours), its distance from the defect in Å, its initial-state shift in r²SCAN, and the change in that from the perfect film, in eV", "rows": ["Zn 40 (2 O, was 3 O) 1.44 0.83 -0.09", "Zn 41 (3 O, was 4 O) 1.45 0.56 0.50", "O 89 (Zn4) 2.71 0.00 -0.10", "O 118 (Zn4) 2.87 -0.47 -0.06", "O 124 (Zn4) 3.05 0.42 -0.40", "O 122 (Ga2Zn, was Ga2Zn2) 3.07 -0.35 -0.37", "O 78 (GaZn3) 3.12 0.32 -0.12", "Zn 49 (4 O) 3.14 0.54 0.00", "Zn 37 (4 O) 3.37 -0.47 -0.38", "O 101 (GaZn3) 3.38 0.18 -0.24", "O 87 (GaZn3) 3.50 0.00 -0.11", "O 108 (Ga2Zn2) 3.55 0.01 -0.19", "O 145 (Ga2Zn) 3.64 -0.11 -0.14", "Zn 34 (4 O) 3.67 -0.20 -0.20", "O 99 (Zn4) 3.67 0.40 -0.12", "Ga 18 (4 O) 3.72 -0.12 -0.08", "Ga 12 (5 O) 3.75 0.08 -0.10", "Ga 0 (4 O) 3.98 -0.05 -0.14"]}, "initial-state_shifts_in_r²SCAN_of_the_cell's_83_O": {"mean_change_from_the_perfect_film_of_the_11_within_4_Å_eV": -0.25, "greatest_eV": {"here": 0.68, "at_the_same_sites_in_the_perfect_film": 0.81}, "number_over_+0.8_eV": {"here": 0, "at_the_same_sites_in_the_perfect_film": 1}}, "mean_seconds_for_one_hole_on_16_vCPUs,_with_the_last_two_starting_from_r²SCAN's_orbitals": {"the start in PBEsol": 324, "r²SCAN": 349, "LAK": 390, "HSE06": 2740}, "run_times": ["r²SCAN ground state, with core levels and field gradients, in VASP, 2 runs (155 to 156 atoms): 521 to 650 s each on 16 vCPUs (AMD EPYC, Intel Xeon).", "single points with a core hole in r²SCAN, then LAK, then HSE06, in VASP, 2 runs (155 atoms): 3,539 to 4,072 s each on 16 vCPUs (AMD EPYC).", "LAK ground state, with core levels and field gradients, in VASP (155 atoms): 453 s on 16 vCPUs (Intel Xeon).", "HSE06 ground state, with core levels and field gradients, in VASP (155 atoms): 2,708 s on 16 vCPUs (AMD EPYC)."]}